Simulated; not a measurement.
{"formula": "Hf2FeSb", "space_group": "P2_1/m", "property": "relaxed structure and formation energy", "method": {"name": "r²SCAN", "program": "dft", "known_error": "On magnetic metals in our tests, it missed measured formation enthalpies by 0.08 eV per atom and volumes by 2% on average. Its competing phases and elements may have used any of our builds. Put on one zero, their energies agreed within 0.13 meV per atom in nine of ten, but about one magnetic run in fifty ended in another state."}, "notes": ["A learned potential took the relaxation's first steps, and DFT finished it. No distortion of lower symmetry was looked for, except any that an order of spins or orbitals brings, so the crystal may be unstable against one.", "The values with spin–orbit coupling rest on a further run, with no atom moved and the spins started along c. All the others leave it out.", "The hull is built from a list of measured and predicted phases of these elements, in the same method. Most of those were relaxed by a learned potential and then loosely by DFT, which in a few left the potential's cell as it was.", "In our tests the cohesive energies of 22 transition metals missed by 0.4 eV per atom on average, and a compound carries its elements' errors in proportion.", "The states at the Fermi level are averaged over about 0.1 eV.", "A label such as Hf1 counts that element's sites, in the structure's order.", "Our list of phases has no other structure of this formula, so none was compared.", "r²SCAN puts the magnetic metals Cr, Fe and Co too low in energy beside many of their compounds, so one that has been made can seem unstable, most of all where that element is among its competing phases. In our tests, the formation energies of CoSb, Co₂P, Zr₂Co, HfCo₂, FeGe, FeSi and Cr₃Si lay about 0.1 to 0.2 eV per atom above measured ones, but those of Pt's alloys with Cr or Fe (CrPt₃, FePt, FePt₃ and Fe₃Pt) lay about as far below.", "r²SCAN can give a metal moments that are too large, or that the real one lacks, and can choose the wrong order."], "values": {"formation_energy_eV_per_atom": -0.345, "energy_above_hull_meV_per_atom": 107, "cohesive_energy_eV_per_atom": 5.33, "band_gap_eV": 0.0, "states_at_fermi_level_per_eV_per_atom": 0.51, "unenhanced_sommerfeld_coefficient_mJ_per_K2_per_mol_of_atoms": 1.21, "density_g_per_cm3": 11.27, "volume_Å3_per_atom": 19.69, "magnetic_order": "antiferromagnetic", "kind_of_order_is_decided_in_this_method": true, "net_moment_μB_per_formula_unit": 0.0, "formation_energy_with_spin_orbit_eV_per_atom": -0.347, "band_gap_with_spin_orbit_eV": 0.0, "states_at_fermi_level_with_spin_orbit_per_eV_per_atom": 0.52, "dimensions_of_bonding": 3, "is_polar": false, "nearest_neighbours_Å": {"Fe–Sb": 2.61, "Hf–Fe": 2.62}, "neighbours": {"Hf1": "3 Fe (2 at 2.62 and 1 at 3.08 Å), 4 Sb (1 at 2.92, 2 at 3.00 and 1 at 3.03 Å) and 7 Hf at 3.32 to 3.73 Å", "Hf2": "3 Fe (1 at 2.64 and 2 at 2.72 Å), 3 Sb (2 at 2.99 and 1 at 3.03 Å) and 9 Hf at 3.19 to 3.81 Å [1 more Fe at 3.52 Å]", "Fe": "2 Sb at 2.61 Å and 6 Hf (5 at 2.62 to 2.72 and 1 at 3.08 Å)", "Sb": "2 Fe at 2.61 Å (91° apart) and 7 Hf at 2.92 to 3.03 Å"}, "shortest_distances_of_other_pairs_Å": {"Fe–Fe": 3.73, "Sb–Sb": 3.73}, "lowest_mixture_of_other_formulas": [{"formula": "Hf5Sb3", "space_group": "I4/mcm", "share_of_atoms": 0.5, "formation_energy_eV_per_atom": -0.557, "structure_is_by_analogy": true}, {"formula": "HfFe2", "space_group": "Fd-3m", "share_of_atoms": 0.375, "formation_energy_eV_per_atom": -0.256, "structure_is_from": "the Materials Project"}, {"formula": "HfSb", "space_group": "Cmcm", "share_of_atoms": 0.125, "formation_energy_eV_per_atom": -0.624, "structure_is_from": "the Materials Project"}], "energy_above_that_mixture_meV_per_atom": 107}, "structure": {"cell": {"a": 5.682, "b": 3.732, "c": 7.782, "beta": 107.33}, "sites": [["Hf", "2e", 0.1685, 0.25, 0.4053], ["Hf", "2e", 0.7615, 0.25, 0.9456], ["Fe", "2e", 0.1136, 0.25, 0.7879], ["Sb", "2e", 0.6108, 0.25, 0.2877]], "relaxed_in": "r²SCAN", "before_relaxation": {"source": "a calculated one from the Alexandria database", "space_group": "P2_1/m", "cell": {"a": 5.712, "b": 3.781, "c": 7.631, "beta": 107.3}, "sites": [["Hf", "2e", 0.1521, 0.25, 0.3919], ["Hf", "2e", 0.7723, 0.25, 0.953], ["Fe", "2e", 0.1167, 0.25, 0.7871], ["Sb", "2e", 0.6075, 0.25, 0.2905]]}}, "notes_on_the_results": {"notes": ["The formation energy is relative to hcp Hf, ferromagnetic bcc Fe and rhombohedral Sb."]}, "run_times": {"relaxation_and_ground_state": ["The learned potential PET-OMat, first guess at the structure, which DFT may not use (8 atoms): 10 s on 4 vCPUs (AMD EPYC).", "r²SCAN single point, 2 runs (8 atoms): 20 s (60 k-points, spin-polarised) and 28 s (280 k-points, light settings) on 4 vCPUs.", "r²SCAN single point, 20 runs (spin-polarised): from 11 s (8 atoms, 288 k-points, light settings) to 59 s (16 atoms, 280 k-points) on 16 vCPUs, summing to 7.2 min.", "r²SCAN relaxation, 4 runs: from 22 s (8 atoms, 240 k-points, 8 steps) to 2.2 min (16 atoms, 144 k-points, spin-polarised, 7 steps) on 16 vCPUs (AMD EPYC), summing to 3.8 min.", "r²SCAN single point with band energies (16 atoms, 280 k-points, bands at 232 k-points, spin-polarised): 1.7 min on 16 vCPUs (AMD EPYC).", "r²SCAN single point with density of states (16 atoms, 70 k-points, 560-point k-mesh for the density of states, spin-polarised): 49 s on 16 vCPUs (AMD EPYC).", "r²SCAN+SOC single point with density of states (16 atoms, 70 k-points, 560-point k-mesh for the density of states): 3.8 min on 16 vCPUs (AMD EPYC).", "Together these used 4.7 vCPU-hours."]}}